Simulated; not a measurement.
{"formula": "WMo2Te2Se4", "space_group": "P3m1", "property": "infrared spectrum", "method": {"name": "r²SCAN+rVV10, from the harmonic vibrations at Γ and the Born charges, with the response to a field in r²SCAN", "program": "dft", "known_error": "In our tests of r²SCAN on 200 measured infrared and Raman lines of 41 crystals, half of the frequencies were within 1.6% and nine in ten within 7%, soft ones worst, but no intensity was compared with a measurement."}, "notes": ["By symmetry, the optical modes are 8A1 + 8E, seen in both Raman and infrared spectra.", "Only a few kinds of bond are examined in naming a mode's motion, so it may also stretch others.", "The lines are at their harmonic, transverse frequencies. Stability away from Γ wasn't calculated. Intensities are areas, averaged over directions and for a mole of the formula as it's written. A relative one has the largest as 100. Brackets give the direction of the field that is absorbed. Only the main shares of the kinetic energy are given.", "The values leave out spin–orbit coupling.", "The remaining notes are on the crystal's structure and ground state.", "Without spin–orbit coupling, a narrow gap in r²SCAN+rVV10 of a compound of Sb, Te, Hg or Tl can be too wide as well as too narrow."], "caution": "Some of these results are doubtful; see the notes after them.", "values": {"infrared_active_lines": 16, "strongest_line_cm-1": 242, "its_intensity_km_per_mol": 306, "total_intensity_km_per_mol": 415, "highest_polar_longitudinal_frequency_cm-1": 347, "lines": [{"frequency_cm-1": 4, "symmetry": "E (⊥ c)", "relative_intensity": 0, "raman_active": true, "kinetic_energy": "Te 35%, W 28%, Se 24%"}, {"frequency_cm-1": 21, "symmetry": "E (⊥ c)", "relative_intensity": 0, "raman_active": true, "kinetic_energy": "Se 51%, Mo 32%"}, {"frequency_cm-1": 28, "symmetry": "A1 (∥ c)", "relative_intensity": 0, "raman_active": true, "kinetic_energy": "Te 37%, W 27%, Se 22%"}, {"frequency_cm-1": 36, "symmetry": "A1 (∥ c)", "relative_intensity": 0, "raman_active": true, "kinetic_energy": "Se 52%, Mo 31%"}, {"frequency_cm-1": 120, "symmetry": "E (⊥ c)", "relative_intensity": 0, "raman_active": true, "kinetic_energy": "Te 100%"}, {"frequency_cm-1": 165, "symmetry": "E (⊥ c)", "relative_intensity": 0, "raman_active": true, "kinetic_energy": "Se 100%"}, {"frequency_cm-1": 171, "symmetry": "E (⊥ c)", "relative_intensity": 0, "raman_active": true, "kinetic_energy": "Se 100%", "motion": "stretches W–Se"}, {"frequency_cm-1": 177, "symmetry": "A1 (∥ c)", "relative_intensity": 0, "raman_active": true, "kinetic_energy": "Te 100%"}, {"frequency_cm-1": 241, "symmetry": "E (⊥ c)", "relative_intensity": 3, "raman_active": true, "kinetic_energy": "Se 53%, W 46%", "motion": "stretches W–Se"}, {"frequency_cm-1": 242, "symmetry": "E (⊥ c)", "relative_intensity": 100, "raman_active": true, "kinetic_energy": "Mo 72%, Te 27%"}, {"frequency_cm-1": 244, "symmetry": "A1 (∥ c)", "relative_intensity": 0, "raman_active": true, "kinetic_energy": "Se 100%", "motion": "stretches Mo–Se"}, {"frequency_cm-1": 251, "symmetry": "A1 (∥ c)", "relative_intensity": 0, "raman_active": true, "kinetic_energy": "Se 100%", "motion": "stretches W–Se"}, {"frequency_cm-1": 279, "symmetry": "E (⊥ c)", "relative_intensity": 25, "raman_active": true, "kinetic_energy": "Mo 62%, Se 38%", "motion": "stretches Mo–Se"}, {"frequency_cm-1": 297, "symmetry": "A1 (∥ c)", "relative_intensity": 3, "raman_active": true, "kinetic_energy": "Mo 72%, Te 27%"}, {"frequency_cm-1": 302, "symmetry": "A1 (∥ c)", "relative_intensity": 1, "raman_active": true, "kinetic_energy": "Se 54%, W 45%", "motion": "stretches W–Se"}, {"frequency_cm-1": 347, "symmetry": "A1 (∥ c)", "relative_intensity": 3, "raman_active": true, "kinetic_energy": "Mo 62%, Se 38%", "motion": "stretches Mo–Se"}]}, "structure": {"cell": {"a": 3.375, "c": 20.889}, "sites": [["W", "1a", 0, 0, 0], ["Mo", "1a", 0, 0, 0.3604], ["Mo", "1b", "1/3", "2/3", 0.689], ["Te", "1b", "1/3", "2/3", 0.2714], ["Te", "1b", "1/3", "2/3", 0.4494], ["Se", "1a", 0, 0, 0.6107], ["Se", "1a", 0, 0, 0.7673], ["Se", "1b", "1/3", "2/3", 0.0785], ["Se", "1b", "1/3", "2/3", 0.9215]], "relaxed_in": "r²SCAN+rVV10", "starting_structure": "a calculated one from the Alexandria database"}, "ground_state": {"method": "r²SCAN+rVV10", "program": "dft", "energy_above_hull_meV_per_atom": 39, "magnetic_order": "none"}, "notes_on_the_results": {"notes": ["The Born charges, as means over directions and each element's atoms, are −0.85 for W, −1.85 for Mo, 1.20 for Te and 0.54 for Se. A line's dipole needn't follow from the mean Born charges, since their principal values run from −3.24 to −0.78 for Mo and from 0.33 to 1.62 for Te.", "The lowest vibration at Γ, at 4 cm⁻¹, is too near zero to tell whether the crystal would distort.", "In this method a strain lowers the structure's energy, so it is mechanically unstable, and these values are for it undistorted."]}, "run_times": {"this_property": ["r²SCAN+rVV10 finite-difference Γ-point phonons with their ground state (9 atoms, 242 k-points): 2.7 min on 16 vCPUs (Intel Xeon).", "r²SCAN DFPT permittivity and Born charges with their ground state (9 atoms, 242 k-points, further k-points of its own for the field's response): 69 s on 16 vCPUs (Intel Xeon).", "Together these used 62 vCPU-minutes."]}}